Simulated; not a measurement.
{"series": "A molecule breaks one of a surface atom's bonds (the etchant: HF; the proton's relay: none; the surface: amorphous SiO₂ with 4.1 F per nm²; the site: 2; the atom's end groups at first: F₂; the kind of bond: one to the solid; the earlier steps' gas: HF)", "what_changes": "the number of earlier steps on that atom", "about": "These values are gathered from the members' own records, and the series may have further members that aren't given here. A pair of members is compared in the methods that have both. The methods disagree on it if two put it in opposite orders, each by more than any stated margin, and it's otherwise too close to tell if one is within that margin. Signs are counted likewise. A percentage is null where the mean size is within the margin. Agreement between methods doesn't show that they're right.", "quantities": [{"quantity": "the barrier from the lowest earlier minimum on the surface to the saddle, in eV", "methods_and_checks": ["Plane-wave PAW DFT on slabs in VASP 6.6.1, with no zero-point terms. A learned potential proposed the structures, r²SCAN+rVV10 converged them, and any other method is a single point on those. Where 17 saddles from the same search were set against experiments, mostly for small molecules on silicon and metals, r²SCAN+rVV10's energy from the gas was off by 0.38 eV on average (70% of their mean size), and too low in 16. Against seven measured activation energies of eliminations from silanes, halodisilanes and germanes in the gas, r²SCAN+rVV10 with zero-point terms was off by 0.18 eV on average (8%), and missed our mark on the changes between like reactions (0.28 eV off, or about 100% of their mean size). On those molecules ωB97M-V (7%) and CCSD(T) (5%) met our marks. The highest step of one atom's removal didn't predict the measured activation energies of eight whole etches of Si and SiO₂, and missed our mark. Three of those, all by halogens or their atoms, had a stage for which no path to a stable product was found, and the other five were off by 0.8 eV on average (about 80%). These checks, and any counts of repeated searches, are from calculations in our DFT code, another code. The quickest 26 of 28 steps that were searched afresh in both codes had the same sort of outcome, though in one a search found only a part of the path. Their r²SCAN+rVV10 barriers and other energies differed by a mean 0.018 eV (under 2%), and by at most 0.05 eV but for two reaction energies (0.13 and 0.28 eV), whose searches probably found different products. The other 2 weren't compared. RPBE has no dispersion term, so can put a state that dispersion binds, as it does a large adsorbed molecule, far too high. The methods' agreement is therefore also counted without it. A value “on a cluster” is a hybrid's on the slab, corrected to the named method on a cluster that is cut from it, and so isn't independent of that hybrid's."], "agreement": {"margin": 0.03, "all methods but CCSD(T) on a cluster and RPBE and ωB97M-V on a cluster": {"on_each_pair's_order": {"agree": 0, "disagree": 1}}, "all methods": {"on_each_pair's_order": {"agree": 0, "disagree": 1}}, "HSE06-D3(BJ) against r²SCAN+rVV10": {"on_each_pair's_order": {"agree": 0, "disagree": 1}, "mean_difference": 0.065, "mean_absolute_difference_as_percent_of_the_mean_size": 6.5}, "rev-vdW-DF2 against r²SCAN+rVV10": {"on_each_pair's_order": {"agree": 0, "disagree": 0, "too_close_to_tell": 1}, "mean_difference": -0.07, "mean_absolute_difference_as_percent_of_the_mean_size": 7.0}, "CCSD(T) on a cluster against r²SCAN+rVV10": {"on_each_pair's_order": {"agree": 0, "disagree": 1}, "mean_difference": 0.2, "mean_absolute_difference_as_percent_of_the_mean_size": 19.9}, "RPBE against r²SCAN+rVV10": {"on_each_pair's_order": {"agree": 0, "disagree": 1}, "mean_difference": 0.015, "mean_absolute_difference_as_percent_of_the_mean_size": 18.4}, "ωB97M-V on a cluster against r²SCAN+rVV10": {"on_each_pair's_order": {"agree": 0, "disagree": 1}, "mean_difference": 0.09, "mean_absolute_difference_as_percent_of_the_mean_size": 9.0}}}, {"quantity": "the largest rise on the whole way from the reactants to the products, any desorption included, in eV", "methods_and_checks": ["Plane-wave PAW DFT on slabs in VASP 6.6.1, with no zero-point terms. A learned potential proposed the structures, r²SCAN+rVV10 converged them, and any other method is a single point on those. Where 17 saddles from the same search were set against experiments, mostly for small molecules on silicon and metals, r²SCAN+rVV10's energy from the gas was off by 0.38 eV on average (70% of their mean size), and too low in 16. Against seven measured activation energies of eliminations from silanes, halodisilanes and germanes in the gas, r²SCAN+rVV10 with zero-point terms was off by 0.18 eV on average (8%), and missed our mark on the changes between like reactions (0.28 eV off, or about 100% of their mean size). On those molecules ωB97M-V (7%) and CCSD(T) (5%) met our marks. The highest step of one atom's removal didn't predict the measured activation energies of eight whole etches of Si and SiO₂, and missed our mark. Three of those, all by halogens or their atoms, had a stage for which no path to a stable product was found, and the other five were off by 0.8 eV on average (about 80%). These checks, and any counts of repeated searches, are from calculations in our DFT code, another code. The quickest 26 of 28 steps that were searched afresh in both codes had the same sort of outcome, though in one a search found only a part of the path. Their r²SCAN+rVV10 barriers and other energies differed by a mean 0.018 eV (under 2%), and by at most 0.05 eV but for two reaction energies (0.13 and 0.28 eV), whose searches probably found different products. The other 2 weren't compared. RPBE has no dispersion term, so can put a state that dispersion binds, as it does a large adsorbed molecule, far too high. The methods' agreement is therefore also counted without it. A value “on a cluster” is a hybrid's on the slab, corrected to the named method on a cluster that is cut from it, and so isn't independent of that hybrid's."], "agreement": {"margin": 0.03, "all methods but CCSD(T) on a cluster and RPBE and ωB97M-V on a cluster": {"on_each_pair's_order": {"agree": 0, "disagree": 1}}, "all methods": {"on_each_pair's_order": {"agree": 0, "disagree": 1}}, "HSE06-D3(BJ) against r²SCAN+rVV10": {"on_each_pair's_order": {"agree": 0, "disagree": 1}, "mean_difference": 0.065, "mean_absolute_difference_as_percent_of_the_mean_size": 6.5}, "rev-vdW-DF2 against r²SCAN+rVV10": {"on_each_pair's_order": {"agree": 0, "disagree": 0, "too_close_to_tell": 1}, "mean_difference": -0.07, "mean_absolute_difference_as_percent_of_the_mean_size": 7.0}, "CCSD(T) on a cluster against r²SCAN+rVV10": {"on_each_pair's_order": {"agree": 0, "disagree": 1}, "mean_difference": 0.2, "mean_absolute_difference_as_percent_of_the_mean_size": 19.9}, "RPBE against r²SCAN+rVV10": {"on_each_pair's_order": {"agree": 0, "disagree": 1}, "mean_difference": 0.12, "mean_absolute_difference_as_percent_of_the_mean_size": 11.9}, "ωB97M-V on a cluster against r²SCAN+rVV10": {"on_each_pair's_order": {"agree": 0, "disagree": 1}, "mean_difference": 0.09, "mean_absolute_difference_as_percent_of_the_mean_size": 9.0}}}, {"quantity": "the saddle's energy from the gas, in eV", "methods_and_checks": ["Plane-wave PAW DFT on slabs in VASP 6.6.1, with no zero-point terms. A learned potential proposed the structures, r²SCAN+rVV10 converged them, and any other method is a single point on those. Where 17 saddles from the same search were set against experiments, mostly for small molecules on silicon and metals, r²SCAN+rVV10's energy from the gas was off by 0.38 eV on average (70% of their mean size), and too low in 16. Against seven measured activation energies of eliminations from silanes, halodisilanes and germanes in the gas, r²SCAN+rVV10 with zero-point terms was off by 0.18 eV on average (8%), and missed our mark on the changes between like reactions (0.28 eV off, or about 100% of their mean size). On those molecules ωB97M-V (7%) and CCSD(T) (5%) met our marks. The highest step of one atom's removal didn't predict the measured activation energies of eight whole etches of Si and SiO₂, and missed our mark. Three of those, all by halogens or their atoms, had a stage for which no path to a stable product was found, and the other five were off by 0.8 eV on average (about 80%). These checks, and any counts of repeated searches, are from calculations in our DFT code, another code. The quickest 26 of 28 steps that were searched afresh in both codes had the same sort of outcome, though in one a search found only a part of the path. Their r²SCAN+rVV10 barriers and other energies differed by a mean 0.018 eV (under 2%), and by at most 0.05 eV but for two reaction energies (0.13 and 0.28 eV), whose searches probably found different products. The other 2 weren't compared. RPBE has no dispersion term, so can put a state that dispersion binds, as it does a large adsorbed molecule, far too high. The methods' agreement is therefore also counted without it. A value “on a cluster” is a hybrid's on the slab, corrected to the named method on a cluster that is cut from it, and so isn't independent of that hybrid's."], "agreement": {"margin": 0.03, "all methods but CCSD(T) on a cluster and RPBE and ωB97M-V on a cluster": {"on_each_pair's_order": {"agree": 0, "disagree": 0, "too_close_to_tell": 1}}, "all methods": {"on_each_pair's_order": {"agree": 0, "disagree": 0, "too_close_to_tell": 1}}, "HSE06-D3(BJ) against r²SCAN+rVV10": {"on_each_pair's_order": {"agree": 0, "disagree": 0, "too_close_to_tell": 1}, "mean_difference": 0.165, "mean_absolute_difference_as_percent_of_the_mean_size": 23.7}, "rev-vdW-DF2 against r²SCAN+rVV10": {"on_each_pair's_order": {"agree": 0, "disagree": 0, "too_close_to_tell": 1}, "mean_difference": 0.025, "mean_absolute_difference_as_percent_of_the_mean_size": 3.6}, "CCSD(T) on a cluster against r²SCAN+rVV10": {"on_each_pair's_order": {"agree": 0, "disagree": 0, "too_close_to_tell": 1}, "mean_difference": 0.305, "mean_absolute_difference_as_percent_of_the_mean_size": 43.9}, "RPBE against r²SCAN+rVV10": {"on_each_pair's_order": {"agree": 0, "disagree": 0, "too_close_to_tell": 1}, "mean_difference": 0.415, "mean_absolute_difference_as_percent_of_the_mean_size": 59.7}, "ωB97M-V on a cluster against r²SCAN+rVV10": {"on_each_pair's_order": {"agree": 0, "disagree": 0, "too_close_to_tell": 1}, "mean_difference": 0.175, "mean_absolute_difference_as_percent_of_the_mean_size": 25.2}}}, {"quantity": "the adsorption energy, in eV"}, {"quantity": "the reaction energy, in eV", "methods_and_checks": ["Plane-wave PAW DFT on slabs in VASP 6.6.1, with no zero-point terms. A learned potential proposed the structures, r²SCAN+rVV10 converged them, and any other method is a single point on those. Where 17 saddles from the same search were set against experiments, mostly for small molecules on silicon and metals, r²SCAN+rVV10's energy from the gas was off by 0.38 eV on average (70% of their mean size), and too low in 16. Against seven measured activation energies of eliminations from silanes, halodisilanes and germanes in the gas, r²SCAN+rVV10 with zero-point terms was off by 0.18 eV on average (8%), and missed our mark on the changes between like reactions (0.28 eV off, or about 100% of their mean size). On those molecules ωB97M-V (7%) and CCSD(T) (5%) met our marks. The highest step of one atom's removal didn't predict the measured activation energies of eight whole etches of Si and SiO₂, and missed our mark. Three of those, all by halogens or their atoms, had a stage for which no path to a stable product was found, and the other five were off by 0.8 eV on average (about 80%). These checks, and any counts of repeated searches, are from calculations in our DFT code, another code. The quickest 26 of 28 steps that were searched afresh in both codes had the same sort of outcome, though in one a search found only a part of the path. Their r²SCAN+rVV10 barriers and other energies differed by a mean 0.018 eV (under 2%), and by at most 0.05 eV but for two reaction energies (0.13 and 0.28 eV), whose searches probably found different products. The other 2 weren't compared. RPBE has no dispersion term, so can put a state that dispersion binds, as it does a large adsorbed molecule, far too high. The methods' agreement is therefore also counted without it. A value “on a cluster” is a hybrid's on the slab, corrected to the named method on a cluster that is cut from it, and so isn't independent of that hybrid's."], "agreement": {"margin": 0.03, "all methods but CCSD(T) on a cluster and RPBE and ωB97M-V on a cluster": {"on_each_pair's_order": {"agree": 0, "disagree": 0, "too_close_to_tell": 1}}, "all methods": {"on_each_pair's_order": {"agree": 0, "disagree": 1}}, "HSE06-D3(BJ) against r²SCAN+rVV10": {"on_each_pair's_order": {"agree": 1, "disagree": 0}, "mean_difference": 0.055, "mean_absolute_difference_as_percent_of_the_mean_size": 16.9}, "rev-vdW-DF2 against r²SCAN+rVV10": {"on_each_pair's_order": {"agree": 0, "disagree": 0, "too_close_to_tell": 1}, "mean_difference": 0.02, "mean_absolute_difference_as_percent_of_the_mean_size": 18.5}, "CCSD(T) on a cluster against r²SCAN+rVV10": {"on_each_pair's_order": {"agree": 1, "disagree": 0}, "mean_difference": 0.05, "mean_absolute_difference_as_percent_of_the_mean_size": 15.4}, "RPBE against r²SCAN+rVV10": {"on_each_pair's_order": {"agree": 0, "disagree": 1}, "mean_difference": -0.045, "mean_absolute_difference_as_percent_of_the_mean_size": 100.0}, "ωB97M-V on a cluster against r²SCAN+rVV10": {"on_each_pair's_order": {"agree": 1, "disagree": 0}, "mean_difference": 0.03, "mean_absolute_difference_as_percent_of_the_mean_size": 9.2}}}]}